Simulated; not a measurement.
{"formula": "PbRe2O6", "space_group": "R-3m", "property": "electric field gradients and quadrupole couplings", "method": {"name": "r²SCAN", "program": "dft", "known_error": "In our tests on 74 crystals, none a known magnet or with a U, 83 quadrupole couplings lay typically 10% from the measured ones, but small ones can be far off, and in four salts with nearly degenerate d orbitals Fe's Mössbauer splittings were mostly 1.6 to 3 times too large."}, "notes": ["The gradients are for atoms at rest. Vzz is the tensor's principal value of largest size. A coupling is the size of eQVzz/h, for the isotope's tabulated quadrupole moment Q (Stone, IAEA, INDC(NDS)-0833, 2021). A site's number counts its element's sites in the structure's order. The gradients are calculated with harder PAW data than usual, which can change the gradients at elements other than Re by about a tenth.", "Spin–orbit coupling is left out, which can move the gradients at and beside Pb and Re. In our tests it moved some heavy elements' by next to nothing, and Bi's in Bi₂Se₃ by over half.", "The gradients are those of the magnetic state, whose order, uneven filling of the orbitals or slight distortion can give a site a gradient or an asymmetry that the structure's symmetry forbids. Where it makes a site's atoms differ, the largest is given. An NQR line leaves out the hyperfine field of that order, which would split it.", "The remaining notes are on the crystal's structure and ground state.", "Without a U, r²SCAN can turn an insulating oxide or halide with moments into a metal.", "The magnetic orders were compared without spin–orbit coupling, which is strong on Re, and can change which is lowest.", "r²SCAN can give a metal moments that are too large, or that the real one lacks, and can choose the wrong order."], "caution": "Some of these results are doubtful; see the notes after them.", "structure": {"cell": {"a": 10.458, "c": 11.148}, "sites": [["Pb", "3a", 0, 0, 0], ["Pb", "6c", 0, 0, 0.3245], ["Re", "18g", 0.3488, 0, 0.5], ["O", "18f", 0.2958, 0, 0], ["O", "18h", 0.0958, 0.9042, 0.8131], ["O", "18h", 0.1529, 0.8471, 0.4779]], "relaxed_in": "r²SCAN", "starting_structure": "a calculated one from the Materials Project"}, "values": {"sites": {"Pb1": {"Vzz_1e21_V_per_m2": -20.1, "asymmetry": 0.0}, "Pb2": {"Vzz_1e21_V_per_m2": -32.0, "asymmetry": 0.0}, "Re": {"Vzz_1e21_V_per_m2": -1.4, "asymmetry": 0.99, "isotope": "187Re", "quadrupole_coupling_size_MHz": 65.8, "highest_NQR_line_MHz": 17.4}, "O1": {"Vzz_1e21_V_per_m2": 3.31, "asymmetry": 0.24, "isotope": "17O", "quadrupole_coupling_size_MHz": 2.05, "highest_NQR_line_MHz": 0.608}, "O2": {"Vzz_1e21_V_per_m2": -3.23, "asymmetry": 0.09, "isotope": "17O", "quadrupole_coupling_size_MHz": 2.0, "highest_NQR_line_MHz": 0.598}, "O3": {"Vzz_1e21_V_per_m2": 4.5, "asymmetry": 0.18, "isotope": "17O", "quadrupole_coupling_size_MHz": 2.78, "highest_NQR_line_MHz": 0.83}}}, "ground_state": {"method": "r²SCAN", "program": "dft", "energy_above_hull_meV_per_atom": 12, "magnetic_order": "antiferromagnetic", "kind_of_order_is_decided_in_this_method": false}, "notes_on_the_results": {"notes": ["By Löwdin's projections, Re's d orbitals hold 4.88 electrons, and dxy + dx²−y² − (dxz + dyz)/2 − dz² is 0.00, with z along the axis of Vzz. These counts move charge from anions to cations, so they compare only between sites with like neighbours, and to about 0.03 electron. A positive imbalance makes Vzz more positive, but uneven p orbitals, which aren't counted, often outweigh it.", "At Pb1, Pb2, O1, O2 and O3, a coarser mesh of k-points may change the gradient by up to a quarter, or by 0.04 × 10²¹ V/m² where it is small.", "Where the asymmetry is near 1, Vzz's sign and axis say little.", "The remaining notes are on the crystal's structure and ground state.", "The magnetic order is undecided, since the lowest states are too close to rank with confidence.", "Spin–orbit coupling takes the ground state's density of states at the Fermi level from 0.26 to 0.32 per eV per atom."]}, "run_times": {"this_property": ["r²SCAN single point with electric field gradients, 2 runs (27 atoms, spin-polarised, 800 eV cutoff): 5.9 min (160 k-points) and 6.6 min (275 k-points) on 16 vCPUs (AMD EPYC).", "r²SCAN single point (27 atoms, 275 k-points, spin-polarised): 2.8 min on 16 vCPUs (AMD EPYC).", "Together these used 4.1 vCPU-hours."]}}